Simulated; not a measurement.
{"formula": "Sc3InN2", "space_group": "P6_3/mmc", "property": "phonon-limited electrical resistivity", "method": {"name": "Harmonic phonons and their coupling to the electrons by linear response in r²SCAN, without spin–orbit coupling, and then the Boltzmann equation, whose result our own script scales to the converged plasma energy", "program": "dft", "known_error": "In our tests it gave 0.35 to 1.6 times the measured resistivities of 37 compounds, and typically 0.85 times."}, "notes": ["The mesh of phonons stands for a supercell 13 Å wide. The electrons' smearing of 0.4 eV, with which the phonons were calculated, can hide a weak charge-density wave. For the sums over the Fermi surface, the phonons and their coupling were interpolated onto a much denser mesh.", "The resistivity that is given without an axis is the inverse of the conductivity's mean over directions, the mean free path is a mean too, and the plasma energy a root mean square.", "The wire is a square one along the best of three directions at right angles, whose walls scatter every electron diffusely. Wires in other directions may differ: in our two tests on cubic metals, they gave up to 7% more in NiAl, and about twice as much in ReO₃.", "In our tests on 20 superconductors, λ in r²SCAN was typically 1.5 times the value inferred from experiment."], "structure": {"cell": {"a": 3.236, "c": 20.036}, "sites": [["Sc", "2a", 0, 0, 0], ["Sc", "4f", "1/3", "2/3", 0.1235], ["In", "2b", 0, 0, 0.25], ["N", "4f", "1/3", "2/3", 0.5667]], "relaxed_in": "r²SCAN", "starting_structure": "a calculated one from the Open Quantum Materials Database"}, "values": {"resistivity_300K_microohm_cm": 18, "resistivity_by_axis_300K_microohm_cm": {"a": 12, "c": 190}, "resistivity_rise_300K_percent_per_K": 0.41, "resistivity_77K_microohm_cm": 2.3, "resistivity_of_8nm_wire_along_best_of_three_axes_300K_microohm_cm": 22, "current_weighted_mean_free_path_300K_nm": 9.6, "drude_lifetime_300K_fs": 16, "electronic_thermal_conductivity_by_wiedemann_franz_300K_W_per_m_K": 41, "plasma_energy_eV": 4.1, "plasma_energy_by_axis_eV": {"a": 5.0, "c": 1.2}, "root_mean_square_fermi_speed_1e6_m_per_s": 0.53, "states_of_both_spins_at_fermi_level_per_eV_per_atom": 0.35, "electron_phonon_coupling_lambda": 0.28, "transport_electron_phonon_coupling": 0.32, "phonon_energy_below_which_half_of_the_transport_coupling_lies_meV": 19, "phonon_energy_below_which_half_of_the_resistivity_at_77K_lies_meV": 11}, "ground_state": {"method": "r²SCAN", "program": "dft", "energy_above_hull_meV_per_atom": 6, "magnetic_order": "none"}, "notes_on_the_results": {"notes": ["In μΩ cm, the resistivity is 1207 times the transport coupling, λ_tr, over the square of the plasma energy in eV, times 0.88 for how fully 300 K excites the phonons, and times 0.87 for the rest: the current favours the states that scatter least, and the bands change within kT of the Fermi level. The rise with temperature and the value at 77 K are by Ziman's formula, which at 77 K lay 10 to 80% above the full Boltzmann equation in our tests.", "The mean free path isn't scaled to the converged plasma energy, and its convergence with the mesh for the Fermi surface wasn't checked. With an eighth of the points on the mesh for the Fermi surface, the resistivity comes out 4% higher, and changes by up to 4% along single directions, and the wire's differs by 3%. The full mesh's density of states is within 3% of the converged one. The phonons' own mesh wasn't refined. At q = (0, 0, 0.5) and q = (0.5, 0, 0.5) in the reciprocal axes of the cell that is given, where a distortion would double the primitive cell, the phonons are merely interpolated, so an instability there could be missed."]}, "run_times": {"this_property": ["r²SCAN single point, 2 runs (12 atoms): 8 s (98 k-points) and 19 s (675 k-points) on 4 vCPUs.", "r²SCAN relaxation (12 atoms, 288 k-points, 5 steps): 11 s on 16 vCPUs (Intel Xeon).", "r²SCAN DFPT electron–phonon coupling with its ground state, Boltzmann resistivity and Eliashberg equations (12 atoms, 432 k-points, 16-point q-mesh, 8,192-point fine k- and q-mesh): 55 min on 60 vCPUs (AMD EPYC).", "Together these used 55 vCPU-hours."]}}